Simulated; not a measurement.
{"material": "La2InSi2", "space_group": "Pbam (55)", "method": "Plane-wave PAW DFT in our DFT code, on a perfect, fully ordered crystal, which may really be disordered, or stable only at another pressure or temperature. The main method, r²SCAN, relaxed it at 0 K within its space group, and searched its primitive cell for a lower electronic or magnetic state. Its Fermi surface is in r²SCAN, PBEsol, LAK (the meta-GGA of Lebeda, Aschebrock and Kümmel), HSE06 and r²SCAN with spin–orbit coupling, all from that structure and any moments, with no further search. Spin–orbit coupling is left out unless it's named. The interpolated bands were cut into sheets at a row of energies, for a thermal mean at 295 K, and Chambers's formula was summed over the electrons' semiclassical orbits on them, without magnetic breakdown. Except in any section on phonons, the scattering isn't calculated. Every state is assumed to have either the same mean free path λ or the same relaxation time, whose size then cancels from the weak-field Hall coefficient. In r²SCAN with spin–orbit coupling the sheets are the program's coarser ones, since the run with the usual ones failed. The Hall tensors for assumed scattering in r²SCAN with spin–orbit coupling, at 295 K, and any bands' parts of them, come instead from further runs, in which our own code summed the weak-field limit of Chambers's formula over the sheets' triangles, with no orbits. Those sheets were cut at the usual accuracy, though in r²SCAN with spin–orbit coupling without the program's optional refinement.", "definitions": "The Hall tensor R is that of E = (R B) × J, and is negative for electrons. Its mean is a third of its trace. The Hall density is 1/|eR|, from that mean, and counts the carriers only for a single round pocket. ρλ is the resistivity times an equal path, and its mean is that of the mean conductivity. The Hall mobility is the size of the mean R over the mean resistivity, so in an anisotropic metal it mixes directions. It's left out where the anisotropy is extreme, or puts it above the mobility for every choice of axes. The ballistic conductance is per area of the named plane. x lies along a, y in the plane of a and b, and z at right angles to both.", "tests": "Our tests, as shares of a Hall tensor's largest component (or of 0.5e-10 m³/C, if that is more), for assumed scattering: in the main method, finer meshes and sheets moved about 4,000 metals' tensors at 0 K by a median 0.3%, about one in 100 by over 10%, and the worst by 56%. Our own sum over the triangles stands in for the orbits where the usual sheets failed, where ρλ differs over tenfold between directions, or where the tensors at 0 and 295 K lie very far apart. In PBEsol, VASP with BoltzTraP2 repeated 131 cells of up to 8 atoms within a median 2.5% for equal paths and 5% for equal times, though a tenth were over about 20% off, and the worst 73%. The finer settings moved the mean transverse magnetoresistance at 100 T nm by a median 0.3% of itself and up to 20%, where it's over 0.001%. HSE06's k-mesh is twice as coarse as the others', and neither it nor the phonons' meshes were tested.", "lab_check": "Our Hall coefficients missed their lab check, which was fixed beforehand for equal paths. In 15 nonmagnetic compounds at room temperature, two of them silicides and none an aluminide, the main method's differed from the measured ones by a median 59%, with one sign wrong, and 5 of 14 elements' signs were wrong too. For equal times the compounds' differed by 57%, with no sign wrong. With the phonons' own scattering they differed by 39%, with no sign wrong, in the 14 that gave a value. Most of the measurements are of films or were read off figures, and three doubtful ones were left out. Other studies of three of our worst misses, which we looked for only afterwards, differ from those used by up to tenfold and lie nearer to ours, so these figures may overstate our errors up to twofold.", "doubts": ["Some of these results are doubtful; see the notes after them."], "with_the_phonons'_scattering": "Its phonons weren't calculated, so its stability is unchecked too.", "Hall_coefficient_at_295_K_for_assumed_scattering_1e-10_m3_C": {"r²SCAN": {"equal_mean_free_paths": {"field along a": 2.81, "field along b": 3.4, "field along c": 30.1, "mean": 12.1}, "equal_relaxation_times": {"field along a": -2.26, "field along b": 3.72, "field along c": 28.6, "mean": 10.0}}, "PBEsol": {"equal_mean_free_paths": {"field along a": 2.76, "field along b": 5.28, "field along c": 27.1, "mean": 11.7}, "equal_relaxation_times": {"field along a": -1.88, "field along b": 5.96, "field along c": 24.7, "mean": 9.6}}, "LAK": {"equal_mean_free_paths": {"field along a": 1.76, "field along b": 3.09, "field along c": 29.6, "mean": 11.5}, "equal_relaxation_times": {"field along a": -3.04, "field along b": 2.82, "field along c": 28.9, "mean": 9.57}}, "HSE06": {"equal_mean_free_paths": {"field along a": 1.36, "field along b": 3.84, "field along c": 27.7, "mean": 11.0}, "equal_relaxation_times": {"field along a": -3.2, "field along b": 3.15, "field along c": 26.0, "mean": 8.64}}, "r²SCAN with spin–orbit coupling": {"equal_mean_free_paths": {"field along a": 3.15, "field along b": 2.27, "field along c": 31.6, "mean": 12.4}, "equal_relaxation_times": {"field along a": -2.76, "field along b": 2.73, "field along c": 29.7, "mean": 9.9}}}, "its_mean_for_equal_paths": {"sign": "All 5 methods with a value have it positive, though they share that assumption.", "range_across_methods_1e-10_m3_C": 1.4, "as_percent_of_their_mean_size": 12.0}, "from_that_mean": {"r²SCAN": {"sign": "as of holes", "Hall_density_1e22_per_cm3": 0.516, "Hall_density_per_atom": 0.132, "Hall_mobility_for_each_nm_of_path_cm2_V_s": 3.69}, "PBEsol": {"sign": "as of holes", "Hall_density_1e22_per_cm3": 0.532, "Hall_density_per_atom": 0.136, "Hall_mobility_for_each_nm_of_path_cm2_V_s": 3.53}, "LAK": {"sign": "as of holes", "Hall_density_1e22_per_cm3": 0.543, "Hall_density_per_atom": 0.139, "Hall_mobility_for_each_nm_of_path_cm2_V_s": 3.53}, "HSE06": {"sign": "as of holes", "Hall_density_1e22_per_cm3": 0.569, "Hall_density_per_atom": 0.146, "Hall_mobility_for_each_nm_of_path_cm2_V_s": 3.35}, "r²SCAN with spin–orbit coupling": {"sign": "as of holes", "Hall_density_1e22_per_cm3": 0.505, "Hall_density_per_atom": 0.13, "Hall_mobility_for_each_nm_of_path_cm2_V_s": 3.73}}, "by_band_in_r²SCAN_for_equal_paths": {"about": "The bands near the Fermi level, upwards in energy, but for those with next to no part. Two that a screw axis sticks together on a face of the zone count as one.", "bands": [{"percent_of_the_conductivity": 60.8, "part_of_the_mean_Hall_coefficient_1e-10_m3_C": 8.01}, {"percent_of_the_conductivity": 39.2, "part_of_the_mean_Hall_coefficient_1e-10_m3_C": 4.14}, {"percent_of_the_conductivity": 0.0, "part_of_the_mean_Hall_coefficient_1e-10_m3_C": -0.056}]}, "magnetoresistance": {"about": "The rise of the resistivity in a field, in % and to no finer than 0.001, for equal paths. It depends only on the field times the path. A mean is over fields and currents along x, y and z. These values have no lab check.", "transverse_mean": {"r²SCAN": {"100 T nm": 2.7, "1000 T nm": 51.0}, "PBEsol": {"100 T nm": 2.8, "1000 T nm": 50.0}, "LAK": {"100 T nm": 2.5, "1000 T nm": 47.0}, "HSE06": {"100 T nm": 2.6, "1000 T nm": 48.0}, "r²SCAN with spin–orbit coupling": {"100 T nm": 4.2, "1000 T nm": 91.0}}, "longitudinal_mean": {"r²SCAN": {"100 T nm": 1.3, "1000 T nm": 21.0}, "PBEsol": {"100 T nm": 1.2, "1000 T nm": 20.0}, "LAK": {"100 T nm": 1.2, "1000 T nm": 20.0}, "HSE06": {"100 T nm": 1.2, "1000 T nm": 19.0}, "r²SCAN with spin–orbit coupling": {"100 T nm": 1.1, "1000 T nm": 13.0}}, "in_r²SCAN_at_100_T_nm": {"field along x": {"current along x": 2.0, "current along y": 5.5, "current along z": 1.9}, "field along y": {"current along x": 3.3, "current along y": 1.5, "current along z": 1.7}, "field along z": {"current along x": 1.8, "current along y": 1.8, "current along z": 0.33}}}, "Fermi_surface": {"r²SCAN": {"rho_lambda_1e-16_ohm_m2": {"along a": 66.3, "along b": 47.4, "along c": 18.1, "mean": 32.8}, "mean_speed_1e5_m_s": 4.47, "ballistic_conductance_1e15_S_m2": {"(001)": 0.34, "(100)": 0.148, "(010)": 0.182, "(110)": 0.156, "(101)": 0.3, "(011)": 0.328, "(111)": 0.293}}, "PBEsol": {"rho_lambda_1e-16_ohm_m2": {"along a": 63.9, "along b": 46.2, "along c": 18.9, "mean": 33.2}, "mean_speed_1e5_m_s": 4.09, "ballistic_conductance_1e15_S_m2": {"(001)": 0.328, "(100)": 0.15, "(010)": 0.182, "(110)": 0.158, "(101)": 0.291, "(011)": 0.318, "(111)": 0.284}}, "LAK": {"rho_lambda_1e-16_ohm_m2": {"along a": 65.4, "along b": 46.7, "along c": 18.0, "mean": 32.5}, "mean_speed_1e5_m_s": 4.69, "ballistic_conductance_1e15_S_m2": {"(001)": 0.34, "(100)": 0.149, "(010)": 0.183, "(110)": 0.157, "(101)": 0.301, "(011)": 0.329, "(111)": 0.294}}, "HSE06": {"rho_lambda_1e-16_ohm_m2": {"along a": 62.6, "along b": 46.7, "along c": 18.5, "mean": 32.8}, "mean_speed_1e5_m_s": 5.32, "ballistic_conductance_1e15_S_m2": {"(001)": 0.334, "(100)": 0.154, "(010)": 0.181, "(110)": 0.161, "(101)": 0.296, "(011)": 0.323, "(111)": 0.289}}, "r²SCAN with spin–orbit coupling": {"rho_lambda_1e-16_ohm_m2": {"along a": 67.4, "along b": 48.9, "along c": 18.1, "mean": 33.1}, "mean_speed_1e5_m_s": 4.4, "ballistic_conductance_1e15_S_m2": {"(001)": 0.338, "(100)": 0.146, "(010)": 0.177, "(110)": 0.153, "(101)": 0.299, "(011)": 0.327, "(111)": 0.291}}}, "at_0_K": {"Hall_coefficient_1e-10_m3_C": {"r²SCAN": {"equal_mean_free_paths": {"field along a": 3.09, "field along b": 2.74, "field along c": 27.2, "mean": 11.0}, "equal_relaxation_times": {"field along a": -2.64, "field along b": 3.29, "field along c": 27.4, "mean": 9.34}}}, "largest_change_of_a_component_with_finer_meshes_and_sheets_in_r²SCAN": {"equal_mean_free_paths": {"1e-10_m3_C": 0.076, "percent_of_the_largest_component": 0.3}, "equal_relaxation_times": {"1e-10_m3_C": 0.095, "percent_of_the_largest_component": 0.3}}}, "copper_calculated_likewise": {"Hall_coefficient_at_295_K_1e-10_m3_C": {"with_the_phonons'_scattering": {"r²SCAN": -0.399, "PBEsol": -0.389, "RPBE": -0.477}, "equal_mean_free_paths": {"r²SCAN": -0.357, "PBEsol": -0.358, "LAK": -0.35, "HSE06": -0.375}, "equal_relaxation_times": {"r²SCAN": -0.452, "PBEsol": -0.453, "LAK": -0.444, "HSE06": -0.472}}, "transverse_magnetoresistance_at_100_T_nm_percent": {"r²SCAN": 0.027, "PBEsol": 0.027, "LAK": 0.027, "HSE06": 0.028}}, "structure_in_r²SCAN": {"conventional_cell": {"lengths_A": [7.7082, 14.9763, 4.4422], "angles_deg": [90.0, 90.0, 90.0]}, "primitive_vectors_A": [[7.7082, 0.0, 0.0], [0.0, 14.9763, 0.0], [0.0, 0.0, 4.4422]], "fractional_sites": [["La", 0.1127, 0.2174, 0.0], ["La", 0.8873, 0.7826, 0.0], ["La", 0.3873, 0.7174, 0.0], ["La", 0.6127, 0.2826, 0.0], ["La", 0.2494, 0.9651, 0.0], ["La", 0.7506, 0.0349, 0.0], ["La", 0.2506, 0.4651, 0.0], ["La", 0.7494, 0.5349, 0.0], ["In", 0.0656, 0.6248, 0.5], ["In", 0.9344, 0.3752, 0.5], ["In", 0.4344, 0.1248, 0.5], ["In", 0.5656, 0.8752, 0.5], ["Si", 0.0502, 0.0753, 0.5], ["Si", 0.9498, 0.9247, 0.5], ["Si", 0.4498, 0.5753, 0.5], ["Si", 0.5502, 0.4247, 0.5], ["Si", 0.1752, 0.8158, 0.5], ["Si", 0.8248, 0.1842, 0.5], ["Si", 0.3248, 0.3158, 0.5], ["Si", 0.6752, 0.6842, 0.5]]}, "notes_on_the_results": {"doubts": ["In HSE06 the program warned of a possible lower state, with a gap or unpaired spins, though true metals can get that warning too. None was searched for.", "For a field along at least one axis, the Hall coefficient's sign depends on the scattering.", "In r²SCAN its ρλ differs 3.7-fold between directions, so a polycrystal's Hall coefficient can lie far from this mean."]}, "run_times": ["r²SCAN relaxation of the crystal, with a search for lower electronic states, in our DFT code (20 atoms): 530 s on 32 vCPUs (Intel Xeon).", "r²SCAN Fermi sheets at 295 K, with their orbits in a magnetic field, in our DFT code (20 atoms): 820 s on 16 vCPUs (Intel Xeon).", "r²SCAN Fermi sheets at 0 K, with their orbits in a magnetic field, in our DFT code, 2 runs (20 atoms): 155 to 207 s each on 16 vCPUs (Intel Xeon).", "PBEsol Fermi sheets at 295 K, with their orbits in a magnetic field, in our DFT code (20 atoms): 552 s on 16 vCPUs (Intel Xeon).", "LAK Fermi sheets at 295 K, with their orbits in a magnetic field, in our DFT code (20 atoms): 521 s on 16 vCPUs (AMD EPYC).", "HSE06 Fermi sheets at 295 K, with their orbits in a magnetic field, in our DFT code (20 atoms): 413 s on 16 vCPUs (AMD EPYC).", "r²SCAN with spin–orbit coupling Fermi sheets at 295 K, with their orbits in a magnetic field, in our DFT code, in which at least one calculation stopped for want of memory: 1,102 s on 16 vCPUs (AMD EPYC).", "r²SCAN with spin–orbit coupling Fermi sheets at 295 K, with their orbits in a magnetic field, in our DFT code (20 atoms): 606 s on 16 vCPUs (Intel Xeon).", "r²SCAN with spin–orbit coupling Fermi sheets at 295 K, for the sum over their triangles, in our DFT code (20 atoms): 256 s on 16 vCPUs (AMD EPYC)."]}